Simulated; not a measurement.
{"material": "amorphous Ta₂O₅", "defect": "Sn in place of Ta", "method": "These results are calculated by density functional theory, in the hybrid HSE06 unless a key names another functional. The film is modelled by 6 periodic cells, with no surface, which were chosen from 8 for a low energy and a wide gap. First the learned potential PET-MAD-S 1.6 quenched them from the melt at about 70 K/ps, with springs to keep hot anions from pairing. r²SCAN then aged each by keeping whichever of over 100 local disturbances lowered it, and r²SCAN+rVV10 relaxed it to zero stress. Plain r²SCAN then relaxed its atoms once more. Each site is a random Ta atom of a cell. The film only relaxes about the defect, and isn't melted or annealed with it, so an impurity that was there during growth may be bonded otherwise. Our plane-wave PAW DFT code relaxed each charge at fixed volume and spin, first in r²SCAN (500 eV) from distorted starts and from the neighbouring charges' structures, and then in HSE06 (450 eV) from the best of those, at Γ. Spin–orbit coupling and zero-point motion are left out. Charged cells have Kumagai and Oba's correction, and vertical levels that of Gake et al., both in our own code, with the film's dielectric constants from perturbation theory in r²SCAN, at Γ in one to three of its cells.", "known_error": "In our tests, mostly on vacancies, H and main-group guests in oxides and nitrides, a site's thermodynamic level in HSE06 moved by 0.05 eV in VASP at the same structures (root mean square), by 0.2 in a cell four times as large, and by 0.2 with 60% more starts, which moved a mean of six sites by 0.1. Most hardly moved, and a few by 1 eV or more. Those starts moved HSE06's vertical levels by 0.4 eV, and formation energies in both HSE06 and r²SCAN by 0.2, apart from two sites in Si₃N₄. Where we compared them, HSE06's gaps of such cells lay from about 1.5 eV under measured ones (SiO₂ and AlN) to about 1 over (Nb₂O₅), so whether a level near an edge is in a real film's gap isn't settled.", "check_against_measurements": "In HSE06, eleven vertical levels in amorphous oxides were 0.9 eV from measured absorption, photoemission and detrapping energies (root mean square), which misses our bar of 0.6, though an absorption also has the attraction that these leave out. The error in a change was 1.2 eV, against 2.1 for predicting none. HSE06's thermodynamic levels in two silicate glasses failed against redox potentials in melts: under 80% of pairs were in order, and changes were worse than predicting none. A melt compensates each charge and these cells don't, and the errors follow the defect's charge, by about 1 eV for each unit.", "definitions": "A level is the Fermi level at which two relaxed charges are equal in energy, whatever barrier lies between them. A vertical level keeps the atoms of its first charge, and has no attraction between electron and hole. Each method's edges are its own highest filled and lowest empty levels of the same cell with nothing added. They can be tail states, and they and the film's own traps can lie on the miscoordinated atoms that a fast quench leaves. U is the level at which a charge gains an electron less that at which it loses one. It is given only at sites where every carrier is on or beside the defect, and the spin on the Sn changes in both steps with no bond between anions made or broken, so its mean needn't be the difference of the mean levels. A carrier counts as spread if under about half of it lies in a sphere of 15 atoms' volume. So small a cell can't hold a shallow, hydrogen-like state. A state with no unpaired electron is spin-restricted. Each method has its own state of each charge, which is the lowest that it found, except that one with a spread carrier has to be 0.7 eV lower to count, and one with a carrier trapped elsewhere 0.5 eV. Charges that weren't tried can be lower, as the film itself can trap further carriers. A bond is any contact within 0.45 Å of the covalent radii's sum that no third atom bridges at over 80°. Formation energies have the Fermi level at the method's own valence edge, and exchange atoms with grey Sn and bcc Ta. They leave out what the glass itself gained, where undoing the defect shows a gain. If the Sn held all the change, its formal valence would be the charge plus 5. An atom's spin or share is that in its Voronoi cell.", "charges_tried": ["0", "−1", "−2", "−3"], "site": "2 of 6", "place_angstrom": [2.77, 3.79, 5.21], "bonds_of_the_Ta_that_was_there_in_r2scan": "O at 1.93, O at 1.98, O at 1.98, O at 2.02, O at 2.07, O at 2.07, O at 2.30 Å", "the_host_cells_atoms_by_number_of_bonds_in_r2scan": {"O": {"2": 39, "3": 36}, "Ta": {"5": 3, "6": 19, "7": 7, "8": 1}}, "structure_before_relaxing_made_from_the_r2scan_host": {"lattice_angstrom": [[10.972, 0.326, 0.178], [0.326, 10.692, 0.306], [0.178, 0.302, 11.403]], "positions_angstrom": {"O1": [9.12, 1.11, 5.41], "O2": [6.64, 9.66, 9.04], "O3": [6.94, 6.23, 7.43], "O4": [2.41, 11.3, 6.2], "O5": [-0.69, 6.85, 5.86], "O6": [0.71, 10.57, 8.87], "O7": [4.7, 2.61, 10.35], "O8": [5.0, 7.22, 8.99], "O9": [5.05, 10.96, 4.93], "O10": [4.13, 5.21, 5.41], "O11": [1.78, 2.2, 9.85], "O12": [7.24, 2.14, 0.61], "O13": [6.12, 8.64, 3.87], "O14": [2.3, 6.56, 7.61], "O15": [3.1, 6.68, 10.69], "O16": [1.21, -0.17, 0.06], "O17": [9.2, 5.9, 4.28], "O18": [11.85, 8.94, 10.78], "O19": [10.72, 2.73, 11.84], "O20": [6.11, 3.66, 3.48], "O21": [3.36, 7.73, 4.37], "O22": [10.75, 1.38, 3.61], "O23": [0.74, 7.41, 3.54], "O24": [1.09, 4.45, 0.43], "O25": [10.9, 8.22, 8.24], "O26": [6.83, 5.93, 4.72], "O27": [7.34, 10.65, 6.46], "O28": [9.76, 2.86, 9.66], "O29": [2.49, 4.42, 9.53], "O30": [5.36, 8.13, 11.57], "O31": [5.08, 6.54, 2.51], "O32": [4.83, 9.87, 7.11], "O33": [9.37, 0.71, 1.64], "O34": [8.5, 4.32, 6.14], "O35": [7.92, 8.31, 6.05], "O36": [9.06, 9.84, 4.25], "O37": [0.17, 4.16, 8.31], "O38": [1.68, 2.04, 1.8], "O39": [10.62, 2.53, 6.91], "O40": [9.73, 5.13, 11.0], "O41": [7.64, 4.14, 8.94], "O42": [5.32, 7.67, 6.09], "O43": [-1.21, 10.54, 10.7], "O44": [2.3, 7.06, 1.43], "O45": [9.37, 5.84, 7.84], "O46": [1.03, 5.11, 5.94], "O47": [9.27, 8.24, 10.52], "O48": [0.05, 4.51, 2.79], "O49": [8.17, 2.11, 7.61], "O50": [3.13, 0.96, 8.37], "O51": [4.05, 9.06, 2.14], "O52": [7.53, 6.54, 10.31], "O53": [1.52, 9.93, 2.88], "O54": [2.13, 5.14, 3.78], "O55": [3.35, 3.11, 3.4], "O56": [2.87, 3.1, 7.06], "O57": [10.34, 6.9, 1.13], "O58": [4.72, 1.64, 1.7], "O59": [1.23, 2.74, 4.7], "O60": [5.44, 5.37, 10.97], "O61": [3.26, 9.29, 9.56], "O62": [6.61, 10.23, 1.36], "O63": [3.38, 4.55, 1.39], "O64": [5.05, 10.72, 10.9], "O65": [4.38, 2.5, 5.35], "O66": [4.72, 4.62, 8.47], "O67": [7.19, 1.25, 9.94], "O68": [7.52, 7.62, 1.45], "O69": [7.94, 5.13, 1.75], "O70": [11.21, 10.17, 6.13], "O71": [0.66, 6.06, 9.71], "O72": [6.82, 1.14, 3.43], "O73": [8.72, 3.01, 3.49], "O74": [9.09, 10.19, 8.16], "O75": [5.35, 1.66, 7.69], "Ta76": [2.46, 8.34, 2.86], "Ta77": [4.45, 6.31, 12.17], "Ta78": [7.82, 4.61, 3.48], "Ta79": [5.12, 9.08, 9.89], "Ta80": [0.24, 5.82, 4.24], "Ta81": [0.33, 6.09, 7.58], "Ta82": [5.98, 8.61, 1.94], "Ta83": [0.95, 6.64, -0.04], "Ta84": [8.39, 6.34, 6.15], "Ta85": [1.78, 3.88, 2.24], "Ta86": [0.42, 0.71, 1.55], "Ta87": [5.6, 1.16, 0.05], "Ta88": [11.29, 4.23, 10.46], "Ta89": [8.83, 1.56, -0.27], "Ta90": [9.37, 9.85, 6.15], "Ta91": [8.78, 6.74, 11.74], "Ta92": [8.68, 1.03, 3.46], "Ta93": [0.26, 1.14, 5.36], "Ta94": [10.26, 9.46, 9.58], "Ta95": [5.11, 2.06, 3.51], "Ta96": [3.45, 2.87, 8.94], "Ta97": [7.32, 11.47, 8.37], "Ta98": [3.45, 6.04, 8.92], "Ta99": [6.5, 5.53, 9.11], "Ta100": [6.09, 9.38, 5.7], "Ta101": [3.84, 0.93, 6.44], "Ta102": [4.97, 6.63, 4.59], "Ta103": [2.15, 10.82, 9.91], "Ta104": [9.28, 3.69, 7.79], "Sn105": [2.77, 3.79, 5.21]}}, "gap_in_hse06_ev": 4.84, "gap_in_r2scan_ev": 3.73, "levels": [{"charges": "0/−1", "above_valence_edge_in_hse06_ev": 1.2, "below_conduction_edge_in_hse06_ev": 3.65, "above_valence_edge_in_r2scan_ev": 0.5, "notes_on_hse06": ["Here the spin changes on the atoms beside the Sn, and hardly on the Sn itself."]}, {"charges": "−1/−2", "above_valence_edge_in_hse06_ev": 4.41, "below_conduction_edge_in_hse06_ev": 0.44, "above_valence_edge_in_r2scan_ev": 3.51}, {"charges": "−2/−3", "above_valence_edge_in_hse06_ev": 3.56, "below_conduction_edge_in_hse06_ev": 1.28, "above_valence_edge_in_r2scan_ev": 2.85}, {"charges": "−1/−3", "above_valence_edge_in_hse06_ev": 3.99, "below_conduction_edge_in_hse06_ev": 0.86, "above_valence_edge_in_r2scan_ev": 3.18}], "vertical_levels": [{"from_charge": "0", "to_charge": "−1", "above_valence_edge_in_hse06_ev": 2.82, "below_conduction_edge_in_hse06_ev": 2.03}, {"from_charge": "−1", "to_charge": "0", "above_valence_edge_in_hse06_ev": 0.02, "below_conduction_edge_in_hse06_ev": 4.83}, {"from_charge": "−2", "to_charge": "−1", "above_valence_edge_in_hse06_ev": 2.83, "below_conduction_edge_in_hse06_ev": 2.02}, {"from_charge": "−2", "to_charge": "−3", "above_valence_edge_in_hse06_ev": 4.71, "below_conduction_edge_in_hse06_ev": 0.14}, {"from_charge": "−3", "to_charge": "−2", "above_valence_edge_in_hse06_ev": 2.35, "below_conduction_edge_in_hse06_ev": 2.5}], "u_by_charge_in_hse06_ev": {"−2": -0.84}, "states_in_hse06": [{"charge": "0", "unpaired_electrons": 1, "carriers": "on or beside the defect", "lowest_of_the_charges_tried_at_fermi_levels": "below 1.20 eV", "formation_energy_in_r2scan_ev": 6.57, "bonds_of_the_added_Sn": "O at 1.99, O at 2.01, O at 2.03, O at 2.08, O at 2.14, O at 2.15, O at 2.47 Å", "atoms_with_most_spin": [{"atom": "O55", "spin": 0.76, "from_the_added_atom_angstrom": 2.5, "bonds": "Ta at 2.09, Ta at 2.10, Sn at 2.47 Å"}, {"atom": "O63", "spin": 0.11, "from_the_added_atom_angstrom": 4.0, "bonds": "Ta at 1.84, Ta at 1.96 Å"}], "other_minima": [{"uncorrected_energy_over_this_in_hse06_ev": 0.16, "unpaired_electrons": 1, "carriers": "some trapped elsewhere in the film"}, {"uncorrected_energy_over_this_in_hse06_ev": 0.29, "unpaired_electrons": 1, "carriers": "some trapped elsewhere in the film"}], "unpaired_electrons_tried_in_either_method": [1], "starts": {"HSE06": 3, "r²SCAN": 9}, "largest_force_ev_per_angstrom": 0.027, "relaxed_positions_of_atoms_that_moved_over_0.15_angstrom": {"O39": [10.67, 2.67, 6.75], "O55": [3.47, 3.21, 3.17], "O59": [1.36, 2.74, 4.42], "O65": [4.21, 2.52, 5.16], "O75": [5.45, 1.65, 7.54], "Sn105": [2.66, 3.98, 5.37]}}, {"charge": "−1", "unpaired_electrons": 0, "lowest_of_the_charges_tried_at_fermi_levels": "above 1.20 eV and below 3.99 eV", "formation_energy_in_r2scan_ev": 7.07, "correction_included_in_hse06_ev": 0.09, "bonds_of_the_added_Sn": "O at 2.00, O at 2.02, O at 2.05, O at 2.08, O at 2.15, O at 2.21, O at 2.28 Å", "unpaired_electrons_tried_in_either_method": [0], "starts": {"HSE06": 2, "r²SCAN": 10}, "largest_force_ev_per_angstrom": 0.03, "relaxed_positions_of_atoms_that_moved_over_0.15_angstrom": {"O59": [1.2, 2.77, 4.54]}}, {"charge": "−2", "unpaired_electrons": 1, "carriers": "on or beside the defect", "formation_energy_in_r2scan_ev": 10.58, "correction_included_in_hse06_ev": 0.28, "bonds_of_the_added_Sn": "O at 2.07, O at 2.11, O at 2.14, O at 2.17, O at 2.21 Å", "atoms_with_most_spin": [{"atom": "Sn105", "spin": 0.41}, {"atom": "O56", "spin": 0.12, "from_the_added_atom_angstrom": 2.1, "bonds": "Ta at 1.95, Ta at 2.10, Sn at 2.14 Å"}], "unpaired_electrons_tried_in_either_method": [1], "starts": {"HSE06": 1, "r²SCAN": 12}, "largest_force_ev_per_angstrom": 0.04, "relaxed_positions_of_atoms_that_moved_over_0.15_angstrom": {"O2": [6.7, 9.53, 9.07], "O4": [2.45, 11.51, 6.0], "O5": [-0.98, 7.52, 5.41], "O9": [4.89, 10.84, 4.88], "O11": [1.84, 2.04, 9.91], "O14": [2.38, 6.31, 7.55], "O15": [3.1, 6.49, 10.73], "O20": [6.05, 3.83, 3.29], "O22": [10.65, 1.4, 3.48], "O23": [0.68, 7.65, 3.32], "O25": [11.32, 8.34, 8.23], "O29": [2.45, 4.25, 9.45], "O34": [8.69, 4.52, 6.44], "O35": [7.69, 8.36, 6.04], "O36": [8.87, 9.92, 4.14], "O37": [-0.09, 4.25, 8.36], "O45": [9.43, 6.64, 7.76], "O46": [0.52, 5.51, 5.94], "O47": [9.36, 8.16, 10.36], "O48": [-0.03, 4.75, 2.73], "O49": [8.22, 1.91, 7.64], "O53": [1.7, 10.13, 2.95], "O54": [1.96, 5.34, 3.87], "O55": [3.3, 3.11, 3.65], "O56": [3.19, 2.85, 7.09], "O59": [0.97, 2.88, 4.37], "O60": [5.46, 5.26, 11.09], "O63": [3.26, 4.58, 1.61], "O65": [4.98, 2.32, 5.47], "O70": [11.23, 10.25, 5.95], "O74": [9.19, 9.99, 8.02], "O75": [5.37, 1.57, 7.92], "Ta80": [0.12, 6.1, 4.13], "Ta81": [0.33, 6.16, 7.77], "Ta84": [8.39, 6.55, 6.15], "Ta85": [1.65, 3.88, 2.48], "Ta90": [9.41, 9.74, 5.97], "Ta93": [0.29, 1.21, 5.19], "Ta95": [5.05, 2.25, 3.57], "Ta96": [3.48, 2.67, 9.0], "Ta97": [7.26, 11.3, 8.4], "Ta98": [3.46, 5.88, 8.95], "Ta104": [9.28, 3.43, 7.81], "Sn105": [2.52, 4.04, 5.44]}}, {"charge": "−3", "unpaired_electrons": 0, "carriers": "on or beside the defect", "lowest_of_the_charges_tried_at_fermi_levels": "above 3.99 eV", "formation_energy_in_r2scan_ev": 13.43, "correction_included_in_hse06_ev": 0.59, "bonds_of_the_added_Sn": "O at 2.12, O at 2.22, O at 2.31, O at 2.39 Å", "unpaired_electrons_tried_in_either_method": [0, 2], "starts": {"HSE06": 1, "r²SCAN": 20}, "largest_force_ev_per_angstrom": 0.039, "relaxed_positions_of_atoms_that_moved_over_0.15_angstrom": {"O1": [9.1, 1.16, 5.26], "O2": [6.72, 9.47, 9.07], "O4": [2.46, 11.6, 6.05], "O5": [-1.02, 7.57, 5.36], "O7": [4.76, 2.49, 10.47], "O9": [4.9, 10.89, 4.91], "O10": [4.28, 5.21, 5.33], "O11": [1.76, 1.98, 9.98], "O14": [2.38, 6.26, 7.56], "O15": [3.1, 6.47, 10.75], "O16": [1.18, -0.35, 0.15], "O20": [6.05, 3.83, 3.32], "O22": [10.63, 1.28, 3.44], "O23": [0.68, 7.73, 3.29], "O25": [11.35, 8.34, 8.21], "O29": [2.42, 4.22, 9.5], "O34": [8.68, 4.54, 6.44], "O35": [7.66, 8.36, 6.04], "O36": [8.83, 9.92, 4.12], "O37": [-0.1, 4.26, 8.36], "O42": [5.18, 7.73, 6.08], "O43": [-1.09, 10.46, 10.61], "O45": [9.41, 6.68, 7.76], "O46": [0.42, 5.6, 5.92], "O47": [9.37, 8.16, 10.35], "O48": [-0.05, 4.78, 2.72], "O49": [8.26, 1.9, 7.65], "O50": [3.14, 0.74, 8.49], "O53": [1.82, 10.22, 2.98], "O54": [1.93, 5.38, 3.87], "O55": [3.29, 3.08, 3.61], "O56": [3.34, 2.78, 7.29], "O59": [0.89, 2.81, 4.19], "O60": [5.47, 5.24, 11.13], "O61": [3.3, 9.11, 9.66], "O63": [3.24, 4.59, 1.64], "O64": [5.17, 10.58, 10.95], "O65": [4.98, 2.35, 5.51], "O66": [4.78, 4.54, 8.63], "O67": [7.29, 1.09, 10.01], "O70": [11.21, 10.28, 5.93], "O72": [6.75, 1.29, 3.45], "O74": [9.19, 9.98, 8.01], "O75": [5.45, 1.43, 7.92], "Ta76": [2.47, 8.5, 2.83], "Ta77": [4.44, 6.18, 12.25], "Ta80": [0.12, 6.15, 4.09], "Ta81": [0.31, 6.17, 7.76], "Ta84": [8.39, 6.57, 6.13], "Ta85": [1.63, 3.86, 2.54], "Ta87": [5.64, 1.09, 0.21], "Ta90": [9.39, 9.77, 5.94], "Ta93": [0.31, 1.23, 5.15], "Ta94": [10.35, 9.43, 9.46], "Ta95": [5.01, 2.26, 3.62], "Ta96": [3.43, 2.61, 9.14], "Ta97": [7.34, 11.24, 8.43], "Ta98": [3.45, 5.85, 8.98], "Ta103": [2.14, 10.62, 9.98], "Ta104": [9.29, 3.44, 7.8], "Sn105": [2.49, 4.11, 5.6]}}]}